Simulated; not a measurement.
{"subject": "Diffusion of Be along the (10-12)[1-210] symmetric tilt boundary of Ru (hcp)", "series": ["Solutes and the host's own atoms diffusing along the (10-12)[1-210] symmetric tilt boundary of Ru (hcp), in which the moving element changes", "Diffusion of Be along grain boundaries of Ru (hcp), in which the boundary changes", "Diffusion of Be along the (10-12)[1-210] symmetric tilt boundary of metals, in which the host changes"], "method": "Plane-wave PAW r²SCAN, at a cutoff of 450 eV, with no spin–orbit coupling, zero-point energy, tunnelling or entropy. The periodic cell has 128 sites and one defect, 8.3 Å from its images. Its size is fixed, as are the atoms at its second boundary, 12.7 Å away. The perfect crystal's cell has 96 sites, and meshes that are about as dense. A learned potential proposed the defect's forms and the hops between them, some of several atoms at once, within about 4.5 Å of the boundary. An optimiser of ours then relaxed on r²SCAN's forces the forms that might be lowest, and the forms and saddles of the lowest routes, aiming at 0.03 eV/Å, on 6 k-points and with a Gaussian smearing of 0.25 eV. Those runs had no spin. It passed by those of the host's hops that the potential, corrected by the case's DFT results, put about 0.3 eV or more under their route's top. Hops in which atoms pass from site to site in a ring round the cell were left out. Each relaxed hop was traced from end to end, in steps that move no atom by more than about 1 Å, so a short one may have no points but its ends and its top. No frequencies were calculated. Each energy is a single point on 36 k-points, with a search for lower electronic states, extrapolated from a smearing of 0.15 eV. There the program solves a few k-points and interpolates to the rest, and the search's trials take a coarser mesh. The other methods are such single points on r²SCAN's deciding structures, on 36 k-points, scaled to their own volume of Ru: PBEsol (360 eV, lengths × 0.9954) and RPBE (360 eV, lengths × 1.0116). Lengths, charges and moments are r²SCAN's. A route is a chain of hops that carries Be on without end, at least partly along the named direction, and its migration barrier is its highest point over that defect's lowest form. A guest and its vacancy or extra atom travel together, within about half the cell's width, so routes on which they part are left out. Each activation energy counts from the lowest state in its own cell, so where the boundary binds the mover it can have a higher one than the crystal and still carry more. An activation energy adds the cost of forming that defect from the lowest state of Be in the same cell, with the host's atoms taken from or given to the perfect crystal.", "known_errors": "In random cases without a gap, a second search, twice as hard and on another potential, changed the easiest direction's value by 0.03 eV on average (2% of the mean value), and by over 0.1 eV in 4 of 32, and the other direction's by 0.02 eV on average (1% of the mean value), and by over 0.1 eV in 3 of 32. In tests, mostly of metals' grain boundaries, a new search in a cell of about twice the area changed the easiest direction's value by 0.15 eV on average (8% of the mean value), and by over 0.1 eV in 7 of 12, and the other direction's by 0.13 eV on average (6% of the mean value), and by over 0.1 eV in 3 of 11. One ordered boundary or interface at 0 K isn't a real one, which is more disordered and has many routes.", "lab_check": "This sort missed its lab check, of activation energies in metals. Differences between guests in one metal were off by 0.41 eV, or 148% of their measured size. Differences between metals' self-diffusion were off by 0.50 eV, or 54% of their measured size. Most guests' measurements are of the triple product, which includes segregation, and were compared with the route's top over the guest in the perfect crystal. The median of three of our higher-energy boundaries stood for a polycrystal. Each was taken in its easiest direction, though a real polycrystal needs the harder ones too.", "clean_boundary": {"method": "r²SCAN", "crystal": "hcp", "disorientation_deg": 84.59, "energy_J_m2": 0.97, "excess_volume_A": 0.09, "work_of_separation_J_m2": 5.69, "roomiest_hole_radius_A": 1.89, "roomiest_hole_radius_in_the_bulk_A": 1.89, "repeat_in_coincidence_cells": 1, "found_by": "A search of 2,447 trials on interatomic potentials, ranked by the learned PET-MAD, varied the grains' slide, the boundary's number of atoms and its repeat, at the crystal's composition. r²SCAN relaxed the lowest candidates, and this is the lowest of those that ended soundly, or the simplest that ties with it."}, "in_the_perfect_crystal": [{"defect": "Be on a site", "searched": {"PET-MAD": {"starts": 5, "forms": 1}, "r²SCAN": {"forms": 1}}, "forms": [{"form": "A", "Be": {"neighbours_A": {"Ru": [2.63, 2.63, 2.63, 2.63, 2.63, 2.63, 2.69, 2.7, 2.7, 2.7, 2.7, 2.7]}, "next_atom_beyond_those_A": 3.78, "Voronoi_volume_A3": 13.3, "from_the_nearest_Ru_site_A": 0.0, "Bader_charge_e": 1.41}, "over_the_lowest_form_eV": {"r²SCAN": 0.0}}], "lowest_form_over_the_lowest_state_of_Be_here_eV": {"r²SCAN": 0.0, "PBEsol": 0.0, "RPBE": 0.0}}, {"defect": "Be in place of Ru, with one Ru vacancy", "searched": {"PET-MAD": {"starts": 40, "forms": 10, "paths": 28}, "r²SCAN": {"forms": 8, "paths": 2, "further_tops_looked_at": 1}}, "forms": [{"form": "A", "Be": {"neighbours_A": {"Ru": [2.58, 2.58, 2.62, 2.63, 2.63, 2.67, 2.67, 2.68, 2.68, 2.69, 2.69]}, "next_atom_beyond_those_A": 3.72, "Voronoi_volume_A3": 14.1, "from_the_nearest_Ru_site_A": 0.06, "Bader_charge_e": 1.38}, "emptiest_Ru_site_before_it_was_emptied": {"neighbours_A": {"Ru": [2.64, 2.64, 2.64, 2.64, 2.64, 2.64, 2.7, 2.7, 2.7, 2.7, 2.7, 2.7]}, "next_atom_beyond_those_A": 3.78, "Voronoi_volume_A3": 13.5}, "nearest_atom_to_that_site_now_A": 2.59, "Be_to_that_A": 2.7, "over_the_lowest_form_eV": {"r²SCAN": 0.0}}, {"form": "B", "Be": {"neighbours_A": {"Ru": [2.58, 2.58, 2.61, 2.61, 2.64, 2.65, 2.66, 2.66, 2.67, 2.71, 2.75]}, "next_atom_beyond_those_A": 3.73, "Voronoi_volume_A3": 14.1, "from_the_nearest_Ru_site_A": 0.09, "Bader_charge_e": 1.38}, "emptiest_Ru_site_before_it_was_emptied": {"neighbours_A": {"Ru": [2.64, 2.64, 2.64, 2.64, 2.64, 2.64, 2.7, 2.7, 2.7, 2.7, 2.7, 2.7]}, "next_atom_beyond_those_A": 3.78, "Voronoi_volume_A3": 13.5}, "nearest_atom_to_that_site_now_A": 2.61, "Be_to_that_A": 2.79, "over_the_lowest_form_eV": {"r²SCAN": 0.07}}, {"form": "C", "Be": {"neighbours_A": {"Ru": [2.62, 2.62, 2.62, 2.62, 2.65, 2.65, 2.66, 2.66, 2.7, 2.7, 2.72, 2.72]}, "next_atom_beyond_those_A": 3.75, "Voronoi_volume_A3": 13.3, "from_the_nearest_Ru_site_A": 0.04, "Bader_charge_e": 1.41}, "emptiest_Ru_site_before_it_was_emptied": {"neighbours_A": {"Ru": [2.64, 2.64, 2.64, 2.64, 2.64, 2.64, 2.7, 2.7, 2.7, 2.7, 2.7, 2.7]}, "next_atom_beyond_those_A": 3.78, "Voronoi_volume_A3": 13.5}, "nearest_atom_to_that_site_now_A": 2.61, "Be_to_that_A": 4.72, "over_the_lowest_form_eV": {"r²SCAN": 0.1}}], "lowest_form_over_the_lowest_state_of_Be_here_eV": {"r²SCAN": 2.67, "PBEsol": 2.88, "RPBE": 2.51}, "main_hops": [{"hop": 1, "between_forms": ["A", "A"], "atoms_that_move_A": [["Be", 2.77]], "Be_at_the_top": {"neighbours_A": {"Ru": [2.34, 2.34, 2.34, 2.34]}, "next_atom_beyond_those_A": 2.97, "Voronoi_volume_A3": 16.4, "Bader_charge_e": 1.54}, "top_over_its_two_ends_eV": {"r²SCAN": [0.68, 0.68]}, "top_over_the_lowest_form_eV": {"r²SCAN": 0.68}}, {"hop": 2, "between_forms": ["A", "B"], "atoms_that_move_A": [["Ru", 2.55]], "Ru_at_the_top": {"neighbours_A": {"Be": [2.34], "Ru": [2.4, 2.5, 2.62, 2.74, 2.78]}, "next_atom_beyond_those_A": 3.03, "Voronoi_volume_A3": 17.0, "Bader_charge_e": -0.29}, "top_over_its_two_ends_eV": {"r²SCAN": [1.66, 1.59]}, "top_over_the_lowest_form_eV": {"r²SCAN": 1.66}}], "lowest_route_in_any_direction": {"hops_in_a_repeat": 6, "repeat_A": 4.26, "highest_hop": 2, "migration_barrier_eV": {"r²SCAN": 1.66, "PBEsol": 1.72, "RPBE": 1.52}}}, {"defect": "Be as an interstitial, or on a site beside an interstitial Ru atom", "searched": {"PET-MAD": {"starts": 47, "forms": 3, "paths": 24}, "r²SCAN": {"forms": 1, "paths": 1}}, "forms": [{"form": "A", "Be": {"neighbours_A": {"Ru": [2.05, 2.05, 2.05, 2.05, 2.05, 2.05]}, "next_atom_beyond_those_A": 3.31, "Voronoi_volume_A3": 8.6, "from_the_nearest_Ru_site_A": 1.89, "Bader_charge_e": 1.49}, "over_the_lowest_form_eV": {"r²SCAN": 0.0}}], "lowest_form_over_the_lowest_state_of_Be_here_eV": {"r²SCAN": 1.98, "PBEsol": 2.08, "RPBE": 1.88}, "main_hops": [{"hop": 1, "between_forms": ["A", "A"], "atoms_that_move_A": [["Be", 2.13]], "Be_at_the_top": {"neighbours_A": {"Ru": [1.92, 1.92, 1.92]}, "next_atom_beyond_those_A": 2.61, "Voronoi_volume_A3": 9.7, "Bader_charge_e": 1.5}, "top_over_its_two_ends_eV": {"r²SCAN": [1.51, 1.51]}, "top_over_the_lowest_form_eV": {"r²SCAN": 1.51}}], "lowest_route_in_any_direction": {"hops_in_a_repeat": 2, "repeat_A": 4.26, "highest_hop": 1, "migration_barrier_eV": {"r²SCAN": 1.51, "PBEsol": 1.55, "RPBE": 1.42}}}], "at_the_boundary": [{"defect": "Be on a site", "searched": {"PET-MAD": {"starts": 22, "forms": 6}, "r²SCAN": {"forms": 1}}, "forms": [{"form": "A", "Be": {"height_A": 0.0, "neighbours_A": {"Ru": [2.49, 2.49, 2.49, 2.49, 2.53, 2.53, 2.53, 2.53, 2.63, 2.75, 2.75]}, "next_atom_beyond_those_A": 3.49, "Voronoi_volume_A3": 12.2, "from_the_nearest_Ru_site_A": 0.12, "Bader_charge_e": 1.5}, "over_the_lowest_form_eV": {"r²SCAN": 0.0}}], "lowest_form_over_the_lowest_state_of_Be_here_eV": {"r²SCAN": 0.0, "PBEsol": 0.0, "RPBE": 0.0}}, {"defect": "Be in place of Ru, with one Ru vacancy", "searched": {"PET-MAD": {"starts": 122, "forms": 101, "paths": 214}, "r²SCAN": {"forms": 12, "paths": 10}}, "forms": [{"form": "A", "Be": {"height_A": 0.0, "neighbours_A": {"Ru": [2.46, 2.46, 2.47, 2.47, 2.48, 2.48, 2.53, 2.53, 2.6, 2.71]}, "next_atom_beyond_those_A": 3.45, "Voronoi_volume_A3": 12.2, "from_the_nearest_Ru_site_A": 0.15, "Bader_charge_e": 1.48}, "emptiest_Ru_site_before_it_was_emptied": {"height_A": 0.0, "neighbours_A": {"Ru": [2.53, 2.53, 2.53, 2.53, 2.59, 2.64, 2.64, 2.64, 2.64, 2.7, 2.7]}, "next_atom_beyond_those_A": 3.55, "Voronoi_volume_A3": 12.9}, "nearest_atom_to_that_site_now_A": 2.35, "Be_to_that_A": 2.77, "over_the_lowest_form_eV": {"r²SCAN": 0.0}}, {"form": "B", "Be": {"height_A": 2.05, "neighbours_A": {"Ru": [2.43, 2.44, 2.46, 2.47, 2.56, 2.57, 2.6, 2.62, 2.88, 2.99, 3.14]}, "next_atom_beyond_those_A": 3.58, "Voronoi_volume_A3": 13.3, "from_the_nearest_Ru_site_A": 0.16, "Bader_charge_e": 1.47}, "emptiest_Ru_site_before_it_was_emptied": {"height_A": 1.95, "neighbours_A": {"Ru": [2.53, 2.53, 2.59, 2.6, 2.6, 2.67, 2.67, 2.7, 2.7, 2.81, 2.93, 2.93]}, "next_atom_beyond_those_A": 3.66, "Voronoi_volume_A3": 13.6}, "nearest_atom_to_that_site_now_A": 2.29, "Be_to_that_A": 2.83, "over_the_lowest_form_eV": {"r²SCAN": 1.19}}, {"form": "C", "Be": {"height_A": 3.13, "neighbours_A": {"Ru": [2.44, 2.46, 2.48, 2.49, 2.49, 2.59, 2.6, 2.61, 2.64, 2.78]}, "next_atom_beyond_those_A": 3.4, "Voronoi_volume_A3": 13.4, "from_the_nearest_Ru_site_A": 0.23, "Bader_charge_e": 1.49}, "emptiest_Ru_site_before_it_was_emptied": {"height_A": 1.31, "neighbours_A": {"Ru": [2.62, 2.64, 2.64, 2.65, 2.65, 2.67, 2.67, 2.7, 2.7, 2.71, 2.71, 2.81]}, "next_atom_beyond_those_A": 3.66, "Voronoi_volume_A3": 13.6}, "nearest_atom_to_that_site_now_A": 2.32, "Be_to_that_A": 2.71, "over_the_lowest_form_eV": {"r²SCAN": 1.52}}, {"form": "D", "Be": {"height_A": 1.27, "neighbours_A": {"Ru": [2.47, 2.51, 2.55, 2.55, 2.57, 2.62, 2.67, 2.69, 2.73, 2.77]}, "next_atom_beyond_those_A": 3.08, "Voronoi_volume_A3": 13.6, "from_the_nearest_Ru_site_A": 0.19, "Bader_charge_e": 1.42}, "emptiest_Ru_site_before_it_was_emptied": {"height_A": 1.31, "neighbours_A": {"Ru": [2.62, 2.64, 2.64, 2.65, 2.65, 2.67, 2.67, 2.7, 2.7, 2.71, 2.71, 2.81]}, "next_atom_beyond_those_A": 3.66, "Voronoi_volume_A3": 13.6}, "nearest_atom_to_that_site_now_A": 2.39, "Be_to_that_A": 2.79, "over_the_lowest_form_eV": {"r²SCAN": 1.58}}, {"form": "E", "Be": {"height_A": 1.21, "neighbours_A": {"Ru": [2.5, 2.53, 2.55, 2.59, 2.6, 2.61, 2.66, 2.75, 2.83, 2.83, 2.89]}, "next_atom_beyond_those_A": 3.51, "Voronoi_volume_A3": 14.2, "from_the_nearest_Ru_site_A": 0.37, "Bader_charge_e": 1.4}, "emptiest_Ru_site_before_it_was_emptied": {"height_A": 2.92, "neighbours_A": {"Ru": [2.6, 2.6, 2.63, 2.63, 2.63, 2.65, 2.65, 2.7, 2.7, 2.74, 2.74, 2.94]}, "next_atom_beyond_those_A": 3.77, "Voronoi_volume_A3": 13.6}, "nearest_atom_to_that_site_now_A": 2.27, "Be_to_that_A": 2.5, "over_the_lowest_form_eV": {"r²SCAN": 1.59}}], "lowest_form_over_the_lowest_state_of_Be_here_eV": {"r²SCAN": 1.34, "PBEsol": 1.45, "RPBE": 1.28}, "main_hops": [{"hop": 1, "between_forms": ["E", "C"], "atoms_that_move_A": [["Be", 2.59]], "Be_at_the_top": {"height_A": 2.09, "neighbours_A": {"Ru": [2.26, 2.31, 2.41, 2.46, 2.64]}, "next_atom_beyond_those_A": 2.94, "Voronoi_volume_A3": 15.7, "Bader_charge_e": 1.54}, "top_over_its_two_ends_eV": {"r²SCAN": [0.49, 0.55]}, "top_over_the_lowest_form_eV": {"r²SCAN": 2.08}}, {"hop": 2, "between_forms": ["B", "B"], "atoms_that_move_A": [["Be", 2.96]], "Be_at_the_top": {"height_A": 2.16, "neighbours_A": {"Ru": [2.17, 2.24, 2.27, 2.65, 2.65, 2.7]}, "next_atom_beyond_those_A": 3.31, "Voronoi_volume_A3": 15.8, "Bader_charge_e": 1.51}, "top_over_its_two_ends_eV": {"r²SCAN": [1.03, 1.03]}, "top_over_the_lowest_form_eV": {"r²SCAN": 2.21}}, {"hop": 3, "between_forms": ["E", "D"], "atoms_that_move_A": [["Ru", 2.26]], "Ru_at_the_top": {"height_A": 2.03, "neighbours_A": {"Be": [2.34], "Ru": [2.46, 2.55, 2.59, 2.62]}, "next_atom_beyond_those_A": 2.88, "Voronoi_volume_A3": 16.5, "Bader_charge_e": -0.3}, "top_over_its_two_ends_eV": {"r²SCAN": [1.08, 1.09]}, "top_over_the_lowest_form_eV": {"r²SCAN": 2.67}}], "lowest_route_along_[1-210]": {"hops_in_a_repeat": 8, "repeat_A": {"[1-210]": 2.7, "[10-1-1]": 0.0}, "highest_hop": 2, "migration_barrier_eV": {"r²SCAN": 2.21, "PBEsol": 2.36, "RPBE": 2.09}}, "lowest_route_along_[10-1-1]": {"hops_in_a_repeat": 12, "repeat_A": {"[1-210]": 0.0, "[10-1-1]": 6.33}, "highest_hop": 3, "migration_barrier_eV": {"r²SCAN": 2.67, "PBEsol": 2.76, "RPBE": 2.46}}}, {"defect": "Be as an interstitial, or on a site beside an interstitial Ru atom", "searched": {"PET-MAD": {"starts": 136, "forms": 31, "paths": 118}, "r²SCAN": {"forms": 6, "paths": 5}}, "forms": [{"form": "A", "Be": {"height_A": 1.22, "neighbours_A": {"Ru": [2.07, 2.13, 2.13, 2.14, 2.26, 2.27]}, "next_atom_beyond_those_A": 3.1, "Voronoi_volume_A3": 10.3, "from_the_nearest_Ru_site_A": 1.8, "Bader_charge_e": 1.48}, "over_the_lowest_form_eV": {"r²SCAN": 0.0}}, {"form": "B", "Be": {"height_A": 4.69, "neighbours_A": {"Ru": [2.04, 2.05, 2.05, 2.05, 2.06, 2.1]}, "next_atom_beyond_those_A": 3.28, "Voronoi_volume_A3": 8.7, "from_the_nearest_Ru_site_A": 1.83, "Bader_charge_e": 1.48}, "over_the_lowest_form_eV": {"r²SCAN": 1.36}}, {"form": "C", "Be": {"height_A": 3.17, "neighbours_A": {"Ru": [2.04, 2.04, 2.06, 2.06, 2.07, 2.07]}, "next_atom_beyond_those_A": 3.27, "Voronoi_volume_A3": 8.7, "from_the_nearest_Ru_site_A": 1.88, "Bader_charge_e": 1.49}, "over_the_lowest_form_eV": {"r²SCAN": 1.36}}], "lowest_form_over_the_lowest_state_of_Be_here_eV": {"r²SCAN": 1.72, "PBEsol": 1.81, "RPBE": 1.61}, "main_hops": [{"hop": 1, "between_forms": ["A", "A"], "atoms_that_move_A": [["Be", 2.74]], "Be_at_the_top": {"height_A": 1.27, "neighbours_A": {"Ru": [1.97, 2.02]}, "next_atom_beyond_those_A": 2.26, "Voronoi_volume_A3": 10.6, "Bader_charge_e": 1.52}, "top_over_its_two_ends_eV": {"r²SCAN": [0.52, 0.52]}, "top_over_the_lowest_form_eV": {"r²SCAN": 0.52}}, {"hop": 2, "between_forms": ["B", "C"], "atoms_that_move_A": [["Be", 2.69]], "Be_at_the_top": {"height_A": 3.77, "neighbours_A": {"Ru": [1.91, 1.93, 2.27, 2.33, 2.39, 2.41]}, "next_atom_beyond_those_A": 2.85, "Voronoi_volume_A3": 10.2, "Bader_charge_e": 1.51}, "top_over_its_two_ends_eV": {"r²SCAN": [1.16, 1.16]}, "top_over_the_lowest_form_eV": {"r²SCAN": 2.52}}], "lowest_route_along_[1-210]": {"hops_in_a_repeat": 1, "repeat_A": {"[1-210]": 2.7, "[10-1-1]": 0.0}, "highest_hop": 1, "migration_barrier_eV": {"r²SCAN": 0.52, "PBEsol": 0.53, "RPBE": 0.48}}, "lowest_route_along_[10-1-1]": {"hops_in_a_repeat": 4, "repeat_A": {"[1-210]": 2.7, "[10-1-1]": 6.33}, "highest_hop": 2, "migration_barrier_eV": {"r²SCAN": 2.52, "PBEsol": 2.64, "RPBE": 2.37}}}], "result": {"in the perfect crystal": {"carried_in_r²SCAN_by": "Be as an interstitial, or on a site beside an interstitial Ru atom", "activation_energy_eV": {"r²SCAN": 3.49, "PBEsol": 3.63, "RPBE": 3.31}}, "along [1-210]": {"carried_in_r²SCAN_by": "Be as an interstitial, or on a site beside an interstitial Ru atom", "activation_energy_eV": {"r²SCAN": 2.23, "PBEsol": 2.34, "RPBE": 2.09}}, "along [10-1-1]": {"carried_in_r²SCAN_by": "Be in place of Ru, with one Ru vacancy", "activation_energy_eV": {"r²SCAN": 4.01, "PBEsol": 4.22, "RPBE": 3.74}}, "easiest_direction_less_the_perfect_crystal_eV": {"r²SCAN": -1.26, "PBEsol": -1.28, "RPBE": -1.22}, "with_the_segregation_energy_counted": {"about": "That difference plus the segregation energy is the change in the activation energy of the flux of Be, while it's dilute and in equilibrium with the perfect crystal. A strongly bound one soon fills its sites, and then gains less.", "easiest_direction_less_the_perfect_crystal_eV": {"r²SCAN": -2.39, "PBEsol": -2.45, "RPBE": -2.26}, "agreement": "The methods agree on the sign. In r²SCAN, PBEsol and RPBE that flux has a lower activation energy along the boundary. They span 0.19 eV, or 8% of the largest."}, "log10_rates": {"about": "The common logarithm of (kT/h) exp(−E/kT), per second, with that activation energy as E. The prefactor is assumed, and entropies and correlation are left out, so it may be off by a few powers of ten.", "at_100_C": {"easiest direction": {"r²SCAN": -17.2, "PBEsol": -18.7, "RPBE": -15.3, "spread": 3.4}, "perfect crystal": {"r²SCAN": -34.2, "PBEsol": -36.1, "RPBE": -31.8, "spread": 4.3}}, "at_400_C": {"easiest direction": {"r²SCAN": -3.5, "PBEsol": -4.4, "RPBE": -2.5, "spread": 1.9}, "perfect crystal": {"r²SCAN": -13.0, "PBEsol": -14.0, "RPBE": -11.6, "spread": 2.4}}}}, "structures": {"of": "Be as an interstitial, or on a site beside an interstitial Ru atom, at the boundary, relaxed in r²SCAN", "cell_A": [[5.4082, 6.3328, 0.0], [-5.4082, 6.3328, 0.0], [0.0, 0.0, 25.3881]], "boundary_at_z_A": 12.69, "symbols": "Ru Ru Ru Ru Ru Ru Ru Ru Ru Ru Ru Ru Ru Ru Ru Ru Ru Ru Ru Ru Ru Ru Ru Ru Ru Ru Ru Ru Ru Ru Ru Ru Ru Ru Ru Ru Ru Ru Ru Ru Ru Ru Ru Ru Ru Ru Ru Ru Ru Ru Ru Ru Ru Ru Ru Ru Ru Ru Ru Ru Ru Ru Ru Ru Ru Ru Ru Ru Ru Ru Ru Ru Ru Ru Ru Ru Ru Ru Ru Ru Ru Ru Ru Ru Ru Ru Ru Ru Ru Ru Ru Ru Ru Ru Ru Ru Ru Ru Ru Ru Ru Ru Ru Ru Ru Ru Ru Ru Ru Ru Ru Ru Ru Ru Ru Ru Ru Ru Ru Ru Ru Ru Ru Ru Ru Ru Ru Ru Be", "lowest_form_A": [[-2.7, 10.18, 0.0], [-2.7, 7.59, 0.0], [-1.35, 12.03, 1.31], [-1.35, 9.3, 1.95], [-1.35, 9.3, 23.44], [-1.35, 12.03, 24.08], [0.0, 3.85, 0.0], [0.0, 1.26, 0.0], [1.35, 5.7, 1.31], [1.35, 2.97, 1.95], [1.35, 2.97, 23.44], [1.35, 5.7, 24.08], [0.0, 10.18, 0.0], [0.0, 7.59, 0.0], [1.35, 12.03, 1.31], [1.35, 9.3, 1.95], [1.35, 9.3, 23.44], [1.35, 12.03, 24.08], [2.7, 10.18, 0.0], [2.7, 7.59, 0.0], [4.06, 12.03, 1.31], [4.06, 9.3, 1.95], [4.06, 9.3, 23.44], [4.06, 12.03, 24.08], [-2.7, 7.31, 2.91], [-2.7, 11.06, 3.43], [-1.35, 9.07, 4.52], [-1.35, 6.49, 5.01], [-2.7, 10.81, 6.05], [-2.7, 8.21, 6.59], [-1.35, 12.54, 7.63], [-1.35, 9.95, 8.14], [-2.7, 7.94, 9.21], [-2.7, 11.7, 9.72], [-1.35, 9.7, 10.72], [-1.35, 6.98, 11.37], [-2.69, 8.82, 12.69], [-1.35, 6.93, 14.01], [-1.35, 9.46, 14.77], [-2.72, 11.67, 15.69], [-2.72, 7.89, 16.18], [-1.35, 9.91, 17.28], [-1.35, 12.5, 17.75], [-2.7, 8.18, 18.8], [-2.71, 10.78, 19.34], [-1.35, 6.47, 20.38], [-1.35, 9.06, 20.87], [-2.7, 11.05, 21.96], [-2.7, 7.3, 22.48], [0.0, 0.98, 2.91], [0.0, 4.73, 3.44], [1.35, 2.74, 4.52], [1.35, 0.15, 5.01], [-0.0, 4.47, 6.05], [0.0, 1.87, 6.59], [1.35, 6.2, 7.64], [1.35, 3.61, 8.14], [-0.0, 1.61, 9.2], [0.0, 5.37, 9.75], [1.37, 3.37, 10.7], [1.38, 0.71, 11.34], [0.01, 2.52, 12.68], [0.01, 5.1, 12.68], [1.34, 0.62, 13.98], [1.36, 3.34, 14.66], [0.03, 5.33, 15.62], [0.02, 1.59, 16.15], [1.35, 3.58, 17.24], [1.35, 6.18, 17.77], [-0.0, 1.85, 18.79], [0.0, 4.45, 19.33], [1.35, 0.13, 20.39], [1.35, 2.73, 20.87], [0.0, 4.72, 21.95], [-0.0, 0.97, 22.48], [-0.0, 7.31, 2.91], [0.0, 11.06, 3.43], [1.35, 9.07, 4.52], [1.35, 6.49, 5.01], [-0.0, 10.81, 6.05], [-0.0, 8.21, 6.59], [1.36, 12.53, 7.64], [1.35, 9.94, 8.14], [-0.0, 7.94, 9.21], [0.0, 11.7, 9.73], [1.34, 9.7, 10.7], [1.33, 7.05, 11.33], [-0.0, 8.82, 12.69], [0.11, 11.42, 12.37], [1.37, 6.95, 13.98], [1.35, 9.67, 14.66], [0.02, 11.67, 15.68], [0.02, 7.89, 16.18], [1.36, 9.92, 17.24], [1.36, 12.51, 17.76], [0.0, 8.18, 18.8], [0.01, 10.78, 19.34], [1.35, 6.46, 20.39], [1.36, 9.06, 20.87], [0.0, 11.05, 21.96], [0.0, 7.3, 22.48], [2.7, 7.31, 2.91], [2.7, 11.06, 3.44], [4.06, 9.07, 4.52], [4.06, 6.48, 5.0], [2.7, 10.8, 6.05], [2.7, 8.21, 6.59], [4.06, 12.53, 7.65], [4.06, 9.94, 8.14], [2.71, 7.95, 9.2], [2.71, 11.7, 9.75], [4.06, 9.7, 10.71], [4.06, 7.04, 11.32], [2.7, 8.85, 12.68], [2.7, 11.43, 12.68], [4.06, 7.13, 14.05], [4.06, 9.72, 14.65], [2.68, 11.67, 15.62], [2.69, 7.92, 16.15], [4.06, 9.91, 17.24], [4.06, 12.5, 17.73], [2.71, 8.18, 18.79], [2.71, 10.78, 19.33], [4.06, 6.47, 20.38], [4.06, 9.06, 20.87], [2.7, 11.05, 21.95], [2.7, 7.3, 22.48], [-2.81, 11.42, 12.35], [-1.37, 11.34, 13.91]], "top_of_the_easiest_route_A": [[-2.7, 10.18, 0.0], [-2.7, 7.59, 0.0], [-1.35, 12.03, 1.31], [-1.35, 9.3, 1.95], [-1.35, 9.3, 23.44], [-1.35, 12.03, 24.08], [0.0, 3.85, 0.0], [0.0, 1.26, 0.0], [1.35, 5.7, 1.31], [1.35, 2.97, 1.95], [1.35, 2.97, 23.44], [1.35, 5.7, 24.08], [0.0, 10.18, 0.0], [0.0, 7.59, 0.0], [1.35, 12.03, 1.31], [1.35, 9.3, 1.95], [1.35, 9.3, 23.44], [1.35, 12.03, 24.08], [2.7, 10.18, 0.0], [2.7, 7.59, 0.0], [4.06, 12.03, 1.31], [4.06, 9.3, 1.95], [4.06, 9.3, 23.44], [4.06, 12.03, 24.08], [-2.7, 7.31, 2.9], [-2.7, 11.06, 3.43], [-1.35, 9.07, 4.51], [-1.35, 6.48, 5.0], [-2.71, 10.8, 6.04], [-2.7, 8.2, 6.58], [-1.38, 12.53, 7.6], [-1.36, 9.93, 8.12], [-2.7, 7.93, 9.19], [-2.7, 11.69, 9.73], [-1.35, 9.68, 10.7], [-1.35, 6.97, 11.38], [-2.7, 8.81, 12.69], [-1.36, 6.93, 14.0], [-1.4, 9.62, 14.72], [-2.7, 11.67, 15.64], [-2.71, 7.9, 16.16], [-1.36, 9.9, 17.28], [-1.4, 12.53, 17.82], [-2.7, 8.19, 18.81], [-2.71, 10.79, 19.34], [-1.35, 6.47, 20.39], [-1.35, 9.06, 20.87], [-2.7, 11.05, 21.96], [-2.7, 7.3, 22.49], [0.0, 0.98, 2.9], [0.0, 4.73, 3.43], [1.35, 2.74, 4.51], [1.35, 0.15, 4.99], [0.0, 4.47, 6.05], [0.0, 1.87, 6.58], [1.35, 6.19, 7.64], [1.36, 3.6, 8.13], [0.0, 1.62, 9.19], [0.0, 5.36, 9.75], [1.36, 3.37, 10.72], [1.41, 0.73, 11.28], [0.0, 2.48, 12.69], [0.0, 5.07, 12.68], [1.33, 0.62, 14.02], [1.36, 3.34, 14.66], [0.0, 5.33, 15.62], [0.0, 1.59, 16.17], [1.35, 3.58, 17.25], [1.35, 6.17, 17.74], [0.0, 1.85, 18.8], [0.0, 4.45, 19.33], [1.36, 0.13, 20.41], [1.35, 2.73, 20.88], [0.0, 4.72, 21.96], [0.0, 0.98, 22.49], [0.0, 7.31, 2.9], [0.0, 11.06, 3.42], [1.35, 9.07, 4.51], [1.35, 6.48, 5.0], [0.0, 10.8, 6.04], [0.0, 8.2, 6.59], [1.38, 12.53, 7.6], [1.36, 9.93, 8.12], [0.0, 7.94, 9.22], [0.0, 11.7, 9.56], [1.35, 9.68, 10.69], [1.36, 6.97, 11.38], [0.0, 8.86, 12.71], [0.0, 11.45, 12.01], [1.37, 6.93, 14.0], [1.41, 9.62, 14.72], [0.0, 11.69, 15.93], [0.0, 7.91, 16.15], [1.36, 9.9, 17.28], [1.41, 12.53, 17.82], [0.0, 8.18, 18.8], [0.0, 10.79, 19.36], [1.35, 6.47, 20.39], [1.35, 9.06, 20.87], [0.0, 11.06, 21.96], [0.0, 7.3, 22.48], [2.7, 7.31, 2.9], [2.7, 11.06, 3.43], [4.06, 9.07, 4.51], [4.06, 6.48, 4.99], [2.71, 10.8, 6.04], [2.7, 8.2, 6.58], [4.06, 12.52, 7.64], [4.06, 9.94, 8.13], [2.7, 7.93, 9.19], [2.71, 11.69, 9.73], [4.06, 9.7, 10.72], [4.01, 7.07, 11.28], [2.7, 8.81, 12.69], [2.66, 11.4, 12.69], [4.08, 6.95, 14.02], [4.06, 9.67, 14.66], [2.7, 11.67, 15.64], [2.71, 7.9, 16.16], [4.06, 9.91, 17.25], [4.06, 12.5, 17.74], [2.7, 8.19, 18.81], [2.71, 10.79, 19.34], [4.05, 6.47, 20.4], [4.06, 9.06, 20.88], [2.71, 11.05, 21.96], [2.7, 7.3, 22.49], [-2.65, 11.4, 12.69], [0.0, 11.22, 13.97]]}, "run_times": ["search for forms and paths on the learned potential PET-MAD, 19 runs (95 to 129 atoms): 2 to 701 s each on 8 vCPUs (AMD EPYC, Intel Xeon).", "search for forms and paths on the learned potential PET-MAD, 2 runs (127 to 129 atoms): 1,152 to 1,329 s each on 16 vCPUs (AMD EPYC, Intel Xeon).", "force constants on the learned potential PET-MAD, from which DFT's optimiser starts, 12 runs (127 to 129 atoms): 34 to 146 s each on 8 vCPUs (AMD EPYC, Intel Xeon).", "r²SCAN relaxations of forms, paths and saddles in the DFT code, 13 runs (127 to 129 atoms): 13 to 161 s each on one H100.", "r²SCAN single point, with a search for lower electronic states, in the DFT code, 14 runs (127 to 129 atoms): 41 to 61 s each on one H100.", "PBEsol stresses of the perfect crystal, for its lattice, in the DFT code (2 atoms): 13 s on 16 vCPUs (AMD EPYC).", "PBEsol single point, with a search for lower electronic states, in the DFT code, 7 runs (127 to 129 atoms): 20 to 30 s each on one H100.", "RPBE stresses of the perfect crystal, for its lattice, in the DFT code (2 atoms): 13 s on 16 vCPUs (AMD EPYC).", "RPBE single point, with a search for lower electronic states, in the DFT code, 7 runs (127 to 129 atoms): 21 to 39 s each on one H100.", "r²SCAN single point, with a search for lower electronic states, in the DFT code (128 atoms): 682 s on 16 vCPUs (AMD EPYC).", "PBEsol single point, with a search for lower electronic states, in the DFT code (128 atoms): 284 s on 16 vCPUs (AMD EPYC).", "RPBE single point, with a search for lower electronic states, in the DFT code (128 atoms): 331 s on 16 vCPUs (AMD EPYC).", "r²SCAN relaxations of forms, paths and saddles in the DFT code, 12 runs (95 to 97 atoms): 232 to 610 s each on 8 vCPUs (AMD EPYC 9755).", "r²SCAN single point, with a search for lower electronic states, in the DFT code, 9 runs (95 to 97 atoms): 676 to 1,667 s each on 8 vCPUs (AMD EPYC, AMD EPYC 9755).", "PBEsol single point, with a search for lower electronic states, in the DFT code, 6 runs (95 to 97 atoms): 238 to 607 s each on 8 vCPUs (AMD EPYC, AMD EPYC 9755).", "RPBE single point, with a search for lower electronic states, in the DFT code, 6 runs (95 to 97 atoms): 251 to 556 s each on 8 vCPUs (AMD EPYC, AMD EPYC 9755)."]}